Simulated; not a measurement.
{"defect": "Ga in place of Al", "place": "4.8 Å into the amorphous Al₂O₃ from interface 1, the Ga face, (0001), of GaN under Al₂O₃", "stack": "Al₂O₃ on GaN(0001)", "series": ["Ga on the Al site of amorphous Al₂O₃ in a stack of Al₂O₃ on GaN(0001), by its depth at interface 1, the Ga face, (0001), of GaN under Al₂O₃"], "model": "The clean cell has 285 atoms and is 11.5 × 11.5 Å in the plane. It repeats 13 Å of GaN and 11 Å of amorphous Al₂O₃, with no vacuum. The cell is a periodic stack of 13 Å of GaN(0001), at its own r²SCAN lattice in the plane, and 11 Å of amorphous Al₂O₃, of about 3.2 g/cm³. The channel's two faces have 14 Ga–O, 12 N–Al, 3 N–H and 1 Ga–H bonds. The film has just enough oxygen to close every shell. The learned potentials NEP89 and PET-MAD melted the film and cooled it over about 110 ps, with restraints that kept the faces' chosen bonds, the layers and a small dipole, and hindered its crystallising. It was chosen from several such quenches for a clean gap and a weak field in the channel, in r²SCAN. r²SCAN made and undid 24 defects in it, to let it settle, and relaxed its atoms and its period. A real interface has many local structures, and this is only one model. The disorder of so small a cell leaves a built-in field of about 0.9 V/nm in the film, in HSE06, which shifts its levels with depth. The Al₂O₃ has partly ordered, following the crystal, with its O in five planes, so it is no true glass, though its band edges are taken as the glass's.", "method": "Plane-wave PAW DFT in our DFT code, with waves that fade out about a cutoff of 510 eV and end at 561, the one k-point (¼, ¼, ¼) and 0.01 eV of Gaussian smearing. The meta-GGA r²SCAN and the screened hybrid HSE06 each relaxed all the atoms, at a fixed lattice. The learned potential PET-MAD, which knows no charge, relaxed 48 starts near this site and proposed 12 forms. Rough neutral single points, and then the relaxed states' orbitals, suggested which charges could be stable with the Fermi level between about -0.9 and 4.5 eV on HSE06's scale below. No charge past ±4 was tried, nor past ±2 in a cell that differs from the clean one only by an O atom or an added H. r²SCAN relaxed the likeliest forms, and some that were built by rule, with the charge 0, −1 or −2. In each charge that it held, it also relaxed any new form among the lowest two that another learned potential found from those forms and 32 or more distortions. That search had two rounds, whose starts and forms are counted together, repeats included. The second had more and other distortions, and handed up to twice as many forms to r²SCAN. HSE06 relaxed the lowest of them and further starts, with the charge 0, −1 or −2. Each charge's lowest state was then solved again, in every functional, with a free spin and a search for lower electronic states. A charge counts only if it stays at the defect. Its periodic images are removed by this study's own solution of Komsa and Pasquarello's model, with a Gaussian charge and a fitted dipole between layers of calculated permittivity, lined up at the far atoms. As a check, HSE06 relaxed each state again in a cell of twice the area, without that search. A layer's band edges are calculated apart, in the same functional on a k-mesh, and lined up by the potential at its inner atoms. They are the bulk material's, and lack a thin layer's confinement, though a monolayer's are those of the lone sheet. A crystal's have r²SCAN's shift from spin–orbit coupling, which nothing else has, and a glass's lie in the tails of its bands. No energy has vibrations or temperature.", "known_errors": "Against 10 measured levels of dangling bonds at Si and SiC under SiO₂, HSE06 was 0.58 eV off on average (28% of the gap). That failed our check, as it did no better between like cases than predicting no change. On Si its +1/0 levels were on average 0.31 eV too low (28%), and its 0/−1 levels 0.13 eV too high (12%). On SiC those of a C adatom over a second-layer C, which may not be the measured centre, were 2.01 eV too high (62%). On the hollow site, which was tried afterwards, its +1/0 level was 0.43 eV too low (13%), and its 0/−1 level 0.92 eV too high (28%). Against 46 measured levels of main-group defects in bulk crystals, placed in the middle of such stacks' channels, HSE06 gave a value for 43, and was 0.13 eV off on average (7% of the gap). That missed our marks, but beat predicting no change between like cases. Against 24 measured levels of transition metals placed likewise, HSE06 was 0.18 eV off on average (13% of the gap). That passed our check. Against 9 measured levels in insulators, which are less surely assigned, HSE06 gave a value for 7, and was 0.54 eV off on average (8% of the insulator's calculated gap), mostly too low. That missed our marks, but beat predicting no change between like cases. Against 36 measured valence offsets at insulators, HSE06 was 0.73 eV off on average (36% of their size), mostly too low. That missed our marks, but beat predicting no change between like cases. HSE06's isotropic hyperfine couplings were a median of 22% from 9 measured ones. That missed our marks, but beat predicting no change between like cases. This stack's HSE06 barrier for holes from GaN into amorphous Al₂O₃, at its (0001) face, is 0.65 eV (60%) under the median of 5 laboratories' measurements, which span 1.4 eV. This stack's HSE06 barrier for holes from GaN into amorphous Al₂O₃, at its (000-1) face, is 0.56 eV (28%) under one laboratory's measurement. This stack's HSE06 barrier for electrons from GaN into amorphous Al₂O₃, at its (0001) face, is 0.40 eV (18%) under one laboratory's measurement. A 4×4 k-mesh moved r²SCAN's formation energies of seven defects by up to 0.03 eV (about 1%) in a stack on Si that is 12 Å wide, and a Si vacancy's by 0.18 eV (about 5%) in one of 11 Å. The search for forms had one round unless the method says two, and it can miss a lower one, above all in a glass. After one round, a harder search put some charge over 0.1 eV lower in r²SCAN in 18 of 70 random defects, by 0.55 eV on average (19% of those formation energies) and up to 1.3. After two, a third round did so in 8 of 50 others, by 0.47 eV on average (23% of those formation energies) and up to 1.0. A state with fewer than two unpaired electrons had our DFT code's light search for lower electronic states, and its standard one lowered none of 180 such states. In 139 defects, VASP's r²SCAN levels on the same structures differed by 0.02 eV on average (0.8% of the first layer's HSE06 gap).", "notes": ["The defect may have further levels in its own layer's wider gap, since a charge whose orbital lies in the bands of GaN can't be kept on it here.", "A level within about 1 eV of an edge of amorphous Al₂O₃ may be that of a carrier which the glass traps by itself, beside the defect.", "At a level outside the gap of GaN, one of the two charges would in time give its carrier to those bands. It stays at the defect here, since this thin cell's gap is wider or its own atoms hold it."], "conventions": "Edges, levels and orbitals count from each functional's own valence edge of GaN, where that layer comes nearest to the defect. A formation energy has the Fermi level there, and exchanges atoms with α-Ga and fcc Al. A solid element has its r²SCAN structure, a dense k-mesh, and no spin unless it's Cr, Mn, Fe, Co or Ni. A hybrid's energy for a metal is a doubtful zero, as the program often warned there of an unstable state, and its search lowered Co and Ni by 0.1 to 0.3 eV an atom. Atoms keep their numbers in the clean stack. The near atoms' places count from the defect's centre, with z across the layers. Each is at its periodic image nearest that, so a bond may cross the cell's edge. An IAO charge is an atom's charge in our DFT code's intrinsic atomic orbitals. A distortion includes any shift of whole layers against each other, which so small a cell can exaggerate.", "the_site_in_the_clean_stack_in_HSE06": {"atoms": [{"atom": "Al178", "bonds_angstrom": ["O 1.758", "O 1.785", "O 1.836", "O 1.850"], "bond_angles_degrees": [86.9, 94.2, 100.4, 104.7, 136.6, 141.9], "iao_charge": 1.37}]}, "band_edges_eV": {"HSE06": {"GaN": {"valence": 0.0, "conduction": 3.21}, "amorphous Al₂O₃": {"valence": -0.93, "conduction": 4.51}}, "HISS": {"GaN": {"valence": 0.0, "conduction": 4.06}, "amorphous Al₂O₃": {"valence": -1.17, "conduction": 5.34}}, "TASK": {"GaN": {"valence": 0.0, "conduction": 3.11}, "amorphous Al₂O₃": {"valence": -0.78, "conduction": 5.34}}, "r²SCAN": {"GaN": {"valence": 0.0, "conduction": 2.36}, "amorphous Al₂O₃": {"valence": -0.64, "conduction": 3.73}}, "G₀W₀ from HSE06, in the bulk crystal, on HSE06's scale, with no like correction to the defect's levels": {"known_error": "G₀W₀'s edges aren't shown to be better than the hybrids'. It has no vertex terms or vibrations, its gap of Si is 1.41 eV, or 26% over the 1.12 measured at room temperature, and a start from r²SCAN made seven crystals' gaps 6 to 15% narrower.", "GaN": {"valence": -0.8, "conduction": 3.11}}}, "lowest held charges as the Fermi level rises through the gap of GaN": {"HSE06": ["0"], "HISS": ["0", "−2"], "TASK": ["0"], "r²SCAN": ["0"]}, "charge_transition_levels": [{"charges": "0/−1", "eV": {"HSE06": 3.9, "HISS": 4.41, "TASK": 3.35, "r²SCAN": 3.24}, "against GaN": {"over the conduction edge": ["HSE06", "HISS", "TASK", "r²SCAN"]}, "in_HSE06": {"both_charges_can_be_the_lowest": false, "note": "The two charges differ in their bonds, so the distortion and any relaxation energy include that rebonding, which may have a barrier.", "from the edges of GaN, eV": {"over_valence": 3.9, "under_conduction": -0.69}, "from the edges of amorphous Al₂O₃, eV": {"over_valence": 4.83, "under_conduction": 0.61}, "at the fixed atoms of charge −1": {"vertical_level_eV": 1.51, "relaxation_energy_eV": 2.39}, "eV in a cell of twice the area": 3.87}}, {"charges": "0/−2", "eV": {"HSE06": 3.43, "HISS": 3.94, "TASK": 3.15, "r²SCAN": 2.87}, "against GaN": {"over the conduction edge": ["HSE06", "TASK", "r²SCAN"], "in the gap": ["HISS"]}, "in_HSE06": {"both_charges_can_be_the_lowest": true, "mass_weighted_distortion_angstrom_root_u": 14.2, "note": "The two charges differ in their bonds, so the distortion and any relaxation energy include that rebonding, which may have a barrier.", "from the edges of GaN, eV": {"over_valence": 3.43, "under_conduction": -0.22}, "from the edges of amorphous Al₂O₃, eV": {"over_valence": 4.36, "under_conduction": 1.08}, "eV in a cell of twice the area": 3.39}}, {"charges": "−1/−2", "eV": {"HSE06": 2.96, "HISS": 3.46, "TASK": 2.95, "r²SCAN": 2.51}, "against GaN": {"in the gap": ["HSE06", "HISS", "TASK"], "over the conduction edge": ["r²SCAN"]}, "in_HSE06": {"both_charges_can_be_the_lowest": false, "mass_weighted_distortion_angstrom_root_u": 14.3, "note": "The two charges differ in their bonds, so the distortion and any relaxation energy include that rebonding, which may have a barrier.", "from the edges of GaN, eV": {"over_valence": 2.96, "under_conduction": 0.25}, "from the edges of amorphous Al₂O₃, eV": {"over_valence": 3.89, "under_conduction": 1.55}, "at the fixed atoms of charge −2": {"vertical_level_eV": 1.18, "relaxation_energy_eV": 1.78}, "eV in a cell of twice the area": 2.91}}], "U = E(q+1) + E(q−1) − 2E(q), in eV, by q": {"−1": {"HSE06": -0.94, "HISS": -0.95, "TASK": -0.4, "r²SCAN": -0.73}}, "charge_states": [{"charge": "0", "formation_energy_eV": {"HSE06": 2.73, "HISS": 2.88, "r²SCAN": 2.82}, "in_HSE06": {"net_spin_moment_mu_B": 0, "atoms": [{"atom": "Ga286", "bonds_angstrom": {"O197": 1.813, "O170": 1.849, "O207": 1.907, "O281": 1.915}, "bond_angles_degrees": [85.5, 94.8, 100.5, 105.0, 138.7, 140.7], "iao_charge": 1.2}], "new_bonds_angstrom": {"O170–Ga286": 1.85, "O197–Ga286": 1.81, "O207–Ga286": 1.91, "O281–Ga286": 1.91}, "largest_move_of_a_host_atom_angstrom": {"within 5 Å": 0.09, "beyond": 0.04}, "included_correction_for_periodic_images_eV": 0.0, "near_atoms_angstrom": {"Ga286": [0.0, 0.0, 0.0], "O197": [-0.28, 0.48, -1.73], "O170": [-1.74, -0.23, 0.57], "O207": [1.64, -0.97, -0.01], "O281": [0.61, 0.73, 1.66], "O217": [-0.23, -2.71, 0.05], "Al273": [0.97, -0.72, 2.78], "Al174": [1.43, -2.69, -0.36], "Al218": [3.11, -0.01, -0.23], "Al240": [-2.2, 0.14, 2.27], "Al262": [-2.85, -1.55, 0.14], "Al230": [0.15, 2.02, -2.61], "Al248": [0.1, 2.31, 2.36], "O282": [-0.87, -0.67, 3.19], "Al275": [-1.89, 0.06, -2.84], "O274": [2.99, 1.59, 0.57], "O193": [-1.62, 1.86, 2.46]}}, "change of HSE06's formation energy in a cell of twice the area, eV": 0.0}, {"charge": "−1", "formation_energy_eV": {"HSE06": 6.63, "HISS": 7.29, "r²SCAN": 6.05}, "in_HSE06": {"net_spin_moment_mu_B": 1, "atoms": [{"atom": "Ga286", "bonds_angstrom": {"O197": 1.858, "O170": 1.916, "O207": 2.049}, "bond_angles_degrees": [99.9, 103.1, 117.7], "iao_charge": 0.83}], "new_bonds_angstrom": {"O170–Ga286": 1.92, "Al194–O281": 1.95, "O197–Ga286": 1.86, "O207–Ga286": 2.05}, "largest_move_of_a_host_atom_angstrom": {"within 5 Å": 0.74, "beyond": 0.13}, "hirshfeld_spins": {"Ga286": 0.5, "O197": 0.09}, "hyperfine_couplings_MHz": [{"atom": "Ga286", "isotope": "Ga-69", "isotropic": 5187.3, "principal_values": [5107.1, 5110.4, 5344.3]}, {"atom": "O197", "isotope": "O-17", "isotropic": -79.6, "principal_values": [-111.1, -64.1, -63.5]}, {"atom": "O170", "isotope": "O-17", "isotropic": -78.4, "principal_values": [-95.3, -70.3, -69.8]}, {"atom": "O281", "isotope": "O-17", "isotropic": -71.0, "principal_values": [-93.5, -59.8, -59.8]}], "localised_orbitals": [{"eV": 2.24, "spin": "up", "filling": 1.0, "share_on_the_near_atoms": 0.89, "largest_shares": {"Ga286": 0.49, "O197": 0.1, "O281": 0.09}}, {"eV": 4.42, "spin": "down", "filling": 0.0, "share_on_the_near_atoms": 0.64, "largest_shares": {"Ga286": 0.33, "O197": 0.06, "O281": 0.06}}], "included_correction_for_periodic_images_eV": 0.11, "near_atoms_angstrom": {"Ga286": [-0.04, 0.37, -0.11], "O207": [1.53, -0.92, 0.1], "O170": [-1.76, -0.21, 0.53], "O197": [-0.37, 0.35, -1.94], "O281": [0.99, 0.89, 2.16], "O217": [-0.28, -2.83, 0.2], "Al174": [1.34, -2.64, -0.27], "Al218": [3.03, -0.02, -0.2], "Al273": [1.0, -0.75, 2.84], "Al240": [-2.16, 0.16, 2.23], "Al262": [-2.83, -1.57, 0.14], "O282": [-0.84, -0.7, 3.08], "Al230": [0.05, 1.94, -2.71], "O274": [2.97, 1.59, 0.57], "Al248": [0.13, 2.39, 2.47], "O193": [-1.57, 1.85, 2.47], "Al275": [-1.96, 0.0, -2.88]}}, "change of HSE06's formation energy in a cell of twice the area, eV": -0.04, "higher_forms_without_the_electronic_search": {"r²SCAN": [{"eV_higher": 0.29, "net_spin_moment_mu_B": 1, "new_bonds_angstrom": {"O170–Ga286": 1.89, "Al194–O281": 1.93, "O197–Ga286": 1.82, "O207–Ga286": 1.94}, "broken_bonds_angstrom": {"Al220–O282": 2.43, "O267–Al275": 2.41}}]}}, {"charge": "−2", "formation_energy_eV": {"HSE06": 9.59, "HISS": 10.75, "r²SCAN": 8.56}, "in_HSE06": {"net_spin_moment_mu_B": 0, "atoms": [{"atom": "Ga286", "bonds_angstrom": {"O197": 1.838, "O170": 1.972, "O207": 2.114, "Al276": 2.559}, "bond_angles_degrees": [97.2, 98.3, 102.6, 112.6, 112.9, 131.8], "iao_charge": 0.65}, {"atom": "Al220", "bonds_angstrom": {"O242": 1.791, "O254": 1.816, "O269": 1.892, "N5": 1.899}, "bond_angles_degrees": [95.2, 103.3, 104.1, 109.5, 119.3, 123.3], "iao_charge": 1.29, "iao_charge_in_the_clean_stack": 1.26}, {"atom": "O282", "bonds_angstrom": {"Al240": 1.753, "Al273": 1.81, "Al195": 1.822}, "bond_angles_degrees": [99.1, 116.9, 131.4], "iao_charge": -0.91, "iao_charge_in_the_clean_stack": -0.88}, {"atom": "O237", "bonds_angstrom": {"Al203": 1.854, "Al195": 1.917, "Al262": 1.917}, "bond_angles_degrees": [94.9, 96.6, 118.0], "iao_charge": -0.9, "iao_charge_in_the_clean_stack": -0.88}, {"atom": "Al240", "bonds_angstrom": {"O282": 1.753, "O170": 1.766, "O193": 1.772, "O266": 1.83}, "bond_angles_degrees": [82.1, 99.0, 103.7, 115.4, 116.7, 138.3], "iao_charge": 1.34, "iao_charge_in_the_clean_stack": 1.33}, {"atom": "O267", "bonds_angstrom": {"Al189": 1.847, "Al211": 1.891, "Al262": 1.96}, "bond_angles_degrees": [88.0, 93.8, 142.3], "iao_charge": -0.89, "iao_charge_in_the_clean_stack": -0.86}, {"atom": "Al275", "bonds_angstrom": {"O151": 1.851, "O165": 1.874, "O197": 1.899, "O176": 1.908, "O154": 1.964}, "iao_charge": 1.3, "iao_charge_in_the_clean_stack": 1.28}], "new_bonds_angstrom": {"O170–Ga286": 1.97, "Al194–O281": 1.89, "O197–Ga286": 1.84, "O207–Ga286": 2.11, "O215–Al222": 2.25, "Al276–Ga286": 2.56}, "broken_bonds_angstrom": {"Al220–O282": 2.68, "O237–Al240": 2.49, "O267–Al275": 2.58}, "largest_move_of_a_host_atom_angstrom": {"within 5 Å": 0.8, "beyond": 0.34}, "localised_orbitals": [{"eV": 1.79, "spin": "both", "filling": 1.0, "share_on_the_near_atoms": 0.92, "largest_shares": {"Ga286": 0.34, "Al276": 0.15, "O197": 0.08, "O217": 0.07}}], "included_correction_for_periodic_images_eV": 0.37, "near_atoms_angstrom": {"Ga286": [-0.39, -0.82, -0.85], "O207": [1.45, -1.06, 0.17], "O170": [-1.87, -0.35, 0.37], "O197": [-0.45, 0.7, -1.88], "O281": [1.0, 0.91, 2.18], "Al218": [2.89, -0.1, -0.21], "Al240": [-2.07, 0.18, 2.04], "Al273": [0.94, -0.76, 2.78], "O282": [-0.86, -0.83, 2.8], "Al174": [1.3, -2.81, -0.18], "O217": [-0.24, -3.19, 0.58], "O274": [2.89, 1.54, 0.54], "O193": [-1.55, 1.83, 2.43], "Al230": [0.08, 2.19, -2.63], "Al248": [0.14, 2.39, 2.46], "Al262": [-3.04, -1.68, 0.2], "Al275": [-1.9, 0.28, -3.03], "Al276": [-0.22, -2.54, -2.73], "O176": [-3.11, 1.09, -1.79], "Al195": [-1.08, -2.64, 2.65], "O267": [-3.11, -1.61, -1.76], "O154": [-0.84, -1.16, -3.83], "O237": [-2.84, -2.19, 2.03], "O151": [-1.3, 1.79, -3.92], "O266": [-3.72, 0.88, 2.44], "O242": [0.93, -0.48, 4.63], "O254": [0.1, 2.23, 4.42], "Al220": [-0.44, 0.61, 5.02], "Al189": [-3.22, -3.45, -1.94], "O165": [-3.43, -0.16, -4.02], "O269": [-2.25, 0.1, 4.83], "Al203": [-3.39, -3.95, 1.83], "Al211": [-4.32, -1.46, -3.21], "N5": [-0.47, 0.61, 6.92]}}, "change of HSE06's formation energy in a cell of twice the area, eV": -0.09, "higher_forms_without_the_electronic_search": {"HSE06": [{"eV_higher": 0.16, "net_spin_moment_mu_B": 0, "new_bonds_angstrom": {"O170–Ga286": 2.03, "Al194–O281": 1.9, "O197–Al276": 1.81, "O197–Ga286": 1.85, "O207–Ga286": 2.09, "Al214–O238": 2.28, "O215–Al222": 2.28, "Al230–Ga286": 2.64}, "broken_bonds_angstrom": {"O197–Al230": 3.29, "Al220–O282": 2.58}}], "r²SCAN": [{"eV_higher": 0.04, "net_spin_moment_mu_B": 0, "new_bonds_angstrom": {"O170–Ga286": 2.03, "Al194–O281": 1.91, "Al195–O217": 2.26, "O197–Al276": 1.81, "O197–Ga286": 1.85, "O207–Ga286": 2.11, "Al214–O238": 2.17, "O215–Al222": 2.27, "Al230–Ga286": 2.64}, "broken_bonds_angstrom": {"O197–Al230": 3.28, "Al220–O282": 2.59}}, {"eV_higher": 0.13, "net_spin_moment_mu_B": 0, "new_bonds_angstrom": {"O155–Al213": 2.17, "O170–Ga286": 2.03, "Al194–O281": 1.86, "Al195–O217": 2.27, "O197–Ga286": 1.93, "O207–Al273": 2.14, "O212–Al228": 2.07, "Al214–O238": 2.22, "O215–Al222": 2.09}, "broken_bonds_angstrom": {"O212–Al230": 2.61, "Al220–O282": 2.68}}]}}], "to_add_to_HSE06's_formation_energies_eV": {"with Al from amorphous Al₂O₃ that is in equilibrium with the element O": -7.49}, "agreement_of_the_functionals": {"formation_energies_of_one_sign": "3 of 3"}, "run_times": ["r²SCAN relaxation in our DFT code, 15 runs (285 atoms): 92 to 883 s each on 16 vCPUs (AMD EPYC, Intel Xeon).", "search of the defect's forms with the learned potential PET-MAD, 2 runs (285 atoms): 315 to 453 s each on 16 vCPUs (AMD EPYC).", "r²SCAN single point with a search for lower states in our DFT code, 5 runs (285 atoms): 141 to 756 s each on 16 vCPUs (AMD EPYC, Intel Xeon).", "r²SCAN rough single points on the proposed forms in our DFT code, 2 runs (285 atoms): 62 to 330 s each on 16 vCPUs (AMD EPYC, Intel Xeon).", "relaxations with a learned potential, and not DFT, 6 runs (285 atoms): 9 to 17 s each on one shared H100.", "r²SCAN relaxation in our DFT code, 2 runs (285 atoms): 17 s each on one H100.", "HSE06 relaxation in our DFT code, 2 runs (285 atoms): 342 to 998 s each on 16 vCPUs (AMD EPYC, Intel Xeon).", "HSE06 single point with a search for lower states in our DFT code (285 atoms): 611 s on 32 vCPUs (AMD EPYC).", "HSE06 relaxation in our DFT code, 6 runs (285 to 570 atoms): 18 to 90 s each on one H100.", "HSE06 single point with a search for lower states in our DFT code, 5 runs (285 atoms): 39 to 85 s each on one H100.", "HISS single point with a search for lower states in our DFT code, 3 runs (285 atoms): 54 to 63 s each on one H100.", "HISS single point with a search for lower states in our DFT code (285 atoms): 607 s on 32 vCPUs (AMD EPYC).", "TASK single point with a search for lower states in our DFT code, 3 runs (285 atoms): 13 to 20 s each on one H100.", "TASK single point with a search for lower states in our DFT code (285 atoms): 132 s on 16 vCPUs (AMD EPYC).", "HSE06 relaxation in our DFT code (570 atoms): 684 s on 60 vCPUs (Intel Xeon)."]}